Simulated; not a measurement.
{"formula": "Pb2CdUO8", "space_group": "Cmmm", "property": "refractive index and optical absorption", "method": {"name": "r²SCAN by independent particles, moved to HSE06's gap, without excitons, local fields, phonons or spin–orbit coupling", "program": "dft", "known_error": "In our tests on 54 crystals with direct gaps over 1.2 eV, it missed the refractive index measured below the gap by 3% on average, while Abbe numbers were about a quarter too high, and absorption near the edge was often only half the measured."}, "notes": ["With an empty 5f shell, the real absorption can begin far under HSE06's gap. UO₃'s begins about 1 eV under it (Wei et al., Chem. Sci. 16, 6744, 2025), and uranyl salts absorb from 2.5 eV (Skrodzki et al., Sci. Rep. 8, 11629, 2018), though our HSE06 gives UO₂F₂ a gap of 5.0 eV. If p, d or f levels of Pb and uranium form a band edge, spin–orbit coupling mixes them, which can brighten a weak or forbidden transition, though not one that parity forbids, and can shrink the spread between polarisations. r²SCAN misplaces the f levels of uranium, so the transitions from or to them are unreliable.", "The onsets share the error of HSE06's gap. In our three tests on gaps that end in an empty f level, HSE06 without spin–orbit coupling lay 0 to 1.1 eV above the measured optical gap.", "Coordinates of k are in the reciprocal axes of the conventional cell.", "The remaining notes are on the crystal's structure and ground state.", "Where empty 5f levels set the gap, that in r²SCAN can be far narrower than a hybrid functional's, and we haven't tested it against measurement.", "With spin–orbit coupling a gap in r²SCAN is usually too narrow, so it needn't be nearer the real one than the gap without."], "caution": "Some of these results are doubtful; see the notes after them.", "values": {"refractive_index_at_long_wavelengths": 2.23, "electronic_permittivity": 4.95, "refractive_index_at_589_nm": 2.34, "refractive_index_at_589_nm_by_polarisation": {"along a": 2.33, "along b": 2.25, "along c": 2.43}, "birefringence_at_long_wavelengths": 0.165, "birefringence_at_589_nm": 0.181, "abbe_number": null, "onset_of_direct_absorption_at_1_per_μm_eV": 3.04, "onset_above_band_gap_eV": 0.54, "onset_of_direct_absorption_at_10_per_μm_eV": 3.67, "direct_absorption_at_589_nm_per_μm": 0, "efficiency_of_an_ideal_solar_cell_0.5_μm_thick_by_direct_absorption_percent": 3.4}, "structure": {"cell": {"a": 7.214, "b": 7.209, "c": 6.67}, "sites": [["Pb", "4k", 0, 0, 0.2459], ["Cd", "2b", 0.5, 0, 0], ["U", "2c", 0.5, 0, 0.5], ["O", "4g", 0.1912, 0, 0], ["O", "4h", 0.1934, 0, 0.5], ["O", "8n", 0, 0.3072, 0.279]], "relaxed_in": "r²SCAN", "starting_structure": "a calculated one from the Alexandria database"}, "ground_state": {"method": "r²SCAN", "program": "dft", "energy_above_hull_meV_per_atom": 40, "magnetic_order": "none"}, "notes_on_the_results": {"notes": ["Every transition is moved up by 1.11 eV, which makes the least direct gap 2.84 eV, as in HSE06. The band gap in HSE06 is 2.50 eV, and without phonons nothing is absorbed between the two.", "The transition across r²SCAN's least direct gap, at the zone-boundary point k = (0, 0, 0.5), is forbidden or nearly so: its Kane energy 2|p|²/m is under 0.01 eV. The first transition at that point whose mean Kane energy is 1 eV or more lies 2.03 eV higher.", "Some polarisation reaches 1 per μm at 3.03 eV, and at 3.12 eV all of them do, a spread of 0.10 eV. By axis, it is first reached at 3.03 eV along a, 3.08 eV along b and 3.12 eV along c.", "Up to 10 eV, the mean ε₂, smoothed by 0.1 eV, has peaks of 5.0 at 5.2 eV, 5.2 at 6.8 eV and 3.5 at 8.8 eV.", "The mean index rises by 0.1055 from 656 to 486 nm, for an Abbe number of 12.7, which doesn't count, since with phonons the crystal would absorb some of that light across its indirect gap.", "Sunlight (AM1.5G) offers 6.2 mA/cm² above the band gap of 2.50 eV, of which a film 500 nm thick on a mirror, with no reflection at its front, absorbs 1.7 by direct transitions. With only the radiative loss of a perfect absorber with that gap, a film's efficiency would be 3.4%. With so indirect a gap a real film also absorbs with a phonon's help, as silicon does, and could be far more efficient.", "Spin–orbit coupling, which is left out, narrows the least direct gap by 0.19 eV, and may move the onsets by as much."]}, "run_times": {"this_property": ["HSE06 single point with band energies (12 atoms, 64 k-points, bands at 3 k-points): 53 s on 16 vCPUs (Intel Xeon).", "r²SCAN single point with independent-particle optics (12 atoms, 96 k-points, 48-point k-mesh for the optics, 105 bands, k·p interpolation between the k-points): 98 s on 4 vCPUs (Intel Xeon).", "r²SCAN single point with independent-particle optics (12 atoms, 96 k-points, 1 k-point for the optics, 30 empty bands): 25 s on 4 vCPUs (Intel Xeon).", "Together these used 22 vCPU-minutes."]}}